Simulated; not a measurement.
{"formula": "LaAlWO6", "space_group": "P312", "property": "spin–orbit splittings at the band edges", "method": {"name": "r²SCAN with spin–orbit coupling", "program": "dft", "known_error": "In our tests on 11 semiconductors with no atom heavier than tellurium, r²SCAN's split-off energies were typically 5% under the measured ones (in Carrier and Wei, arXiv:cond-mat/0403409), while its gaps are usually too narrow, and its spin splittings have had only one test against measurement (Sakano et al., arXiv:1205.3005)."}, "notes": ["The bands, and so the gap, were made self-consistent with spin–orbit coupling, with no atom moved.", "Coordinates of k are in the reciprocal axes of the conventional cell.", "The remaining notes are on the crystal's structure and ground state.", "In a wide-gap oxide of Ti, V, Nb, Ta, Mo or W, the gap in r²SCAN is typically 0 to 15% below the measured edge of absorption, by our tests."], "structure": {"cell": {"a": 5.065, "c": 5.185}, "sites": [["La", "1a", 0, 0, 0], ["Al", "1d", "1/3", "2/3", 0.5], ["W", "1f", "2/3", "1/3", 0.5], ["O", "6l", 0.002, 0.3804, 0.7057]], "relaxed_in": "r²SCAN", "starting_structure": "a calculated one from the Alexandria database"}, "values": {"r²SCAN_gap_without_the_coupling_eV": 3.54, "r²SCAN_gap_with_the_coupling_eV": 3.47, "valence_top_at": "near k = (0.04, 0, 0)", "conduction_bottom_at": "near k = (0, 0, 0.02)", "valence_spin_splitting_meV": 23, "valence_spin_splitting_coefficient_α_eV_Å": 0.2, "conduction_spin_splitting_meV": 3, "conduction_spin_splitting_coefficient_α_eV_Å": 0.06}, "ground_state": {"method": "r²SCAN", "program": "dft", "energy_above_hull_meV_per_atom": 41, "magnetic_order": "none"}, "notes_on_the_results": {"notes": ["Without the coupling, neither edge is a threefold level that lies clear of the other bands, so no split-off energy is given.", "Spins at the valence edge: the band's two branches lie 23 meV apart. The edge lies 0.060 Å⁻¹ from Γ, where time reversal makes them meet, and 3.9 meV higher than the band there. Near Γ they part by 2αk, with a linear coefficient α of 0.20 eV Å across [0 0 1] and 0.05 along it. The spins point towards the point or away from it, in a radial pattern, one way where k lies along [0 0 1] and the other way where it lies across that. Their component along any one axis makes up at most 49% of their squared length, with each direction of k weighted by its splitting squared. Rashba's pattern makes up 0% of the spins' squared length, with the same weights.", "Spins at the conduction edge: the band's two branches lie 3.2 meV apart. The edge lies 0.025 Å⁻¹ from Γ, where time reversal makes them meet, and under 1 meV lower than the band there. Near Γ they part by 2αk, with a linear coefficient α of 0.06 eV Å along [0 0 1] and under 0.05 across it. The spins point towards the point or away from it, in a radial pattern. Their component along any one axis makes up at most 78% of their squared length, with each direction of k weighted by its splitting squared. Rashba's pattern makes up 0% of the spins' squared length, with the same weights."]}, "run_times": {"this_property": ["r²SCAN+SOC single point with band energies (9 atoms, 96 k-points, with a search for the band edges over many further k-points): 12 s on 16 vCPUs (AMD EPYC)."]}}